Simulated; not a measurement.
{"formula": "RuAl", "space_group": "Pm-3m", "property": "the elastic constants, and the bulk, shear and Young's moduli, in HSE06+D3", "method": {"name": "small strains in HSE06, starting from the crystal as relaxed in HSE06+D3", "program": "dft", "run_in": "HSE06+D3", "in_general": "The crystal is relaxed in HSE06, with D3 dispersion if its ground state is in HSE06+D3 or has layers, chains or molecules, and strained slightly along each independent direction, in its magnetic order. Each cell's atoms are relaxed on a coarse k-mesh, and r²SCAN's change of stress on a fine one corrects for that, except in magnetic, correlated or nearly gapless insulators. The moduli are Hill's means at 0 K. The DFT code relaxes the crystal and each strained cell's atoms, and gives the stresses. Our own scripts combine them and fit the constants."}, "caution": "Some of these results are doubtful; see the notes after them.", "structure": {"cell": {"a": 2.935}, "sites": [["Ru", "1a", 0, 0, 0], ["Al", "1b", 0.5, 0.5, 0.5]], "relaxed_in": "HSE06+D3", "starting_structure": "a measured one from the Crystallography Open Database"}, "values": {"bulk_modulus_in_HSE06+D3_in_GPa": 248, "shear_modulus_in_HSE06+D3_in_GPa": 132, "Young's_modulus_in_HSE06+D3_in_GPa": 336}, "notes_on_the_results": {"notes": ["The DFT code strained the relaxed crystal in HSE06+D3. Its largest moment is 0.18 μB. Its stresses are corrected for a coarse k-mesh by runs of r²SCAN+rVV10. r²SCAN has next to no gap there, so that correction is rough.", "Elastic constants in GPa (atoms relaxed under strains of about 2%): C₁₁ = 397, C₁₂ = 174, C₄₄ = 147.", "A polycrystal, by Hill's mean: bulk modulus 248 GPa, shear modulus 132 GPa, Young's modulus 336 GPa, Poisson's ratio 0.27.", "With 2,916 k-points on the coarse mesh in place of 2,197, the bulk and shear moduli are 247 and 130 GPa, and single strains' stiffnesses move by up to 3%.", "Held at the hybrid's lattice and not its own, and with its atoms relaxed, r²SCAN+rVV10 gives a bulk modulus of 271 GPa and a shear modulus of 135 GPa."], "on_the_method": {"caveats": ["The DFT code strained the relaxed crystal in HSE06+D3. Its largest moment is 0.18 μB. Its stresses are corrected for a coarse k-mesh by runs of r²SCAN+rVV10.", "r²SCAN has next to no gap there, so that correction is rough.", "With 2,916 k-points on the coarse mesh in place of 2,197, the bulk and shear moduli are 247 and 130 GPa, and single strains' stiffnesses move by up to 3%."]}}, "run_times": {"this_calculation": ["r²SCAN+rVV10 relaxation in a fixed cell for the elastic constants, 6 runs (2 atoms, 28×28×28 k-mesh, spin-polarised, 1 step): 8 to 62 s each on 16 vCPUs, summing to 3.3 min.", "HSE06+D3 relaxation in a fixed cell for the elastic constants, 6 runs (2 atoms, 13×13×13 k-mesh, spin-polarised, 1 step): 41 s to 3.0 min each on 16 vCPUs (AMD EPYC), summing to 10 min.", "r²SCAN+rVV10 single point for the elastic constants, 8 runs (2 atoms): from 2 s (13×13×13 k-mesh) to 24 s (2,916 k-points, spin-polarised) on 4 vCPUs, summing to 91 s.", "r²SCAN+rVV10 single point for the elastic constants, 3 runs (2 atoms, 28×28×28 k-mesh): from 5 s to 71 s (spin-polarised) on 16 vCPUs, summing to 98 s.", "HSE06+D3 single point for the elastic constants, 2 runs (2 atoms, 2,916 k-points): 2.6 min and 3.5 min (spin-polarised) on 16 vCPUs.", "Together these used 5.8 vCPU-hours."]}}